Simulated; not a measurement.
{"formula": "RbCa2Ta3O10", "space_group": "P4/mmm", "property": "band gap under pressure", "method": {"name": "r²SCAN, from cells of slightly less and more volume with the shape and atoms relaxed, at 0 K", "program": "dft", "known_error": "In our tests of r²SCAN on nine mostly stiff crystals without moments, the gap's dE/d ln V was on average 1.0 eV from the measured one and its dE/dP 7 meV per GPa, though a soft crystal's error per GPa can be many times that."}, "notes": ["The slopes leave out spin–orbit coupling, which can change them.", "The remaining notes are on the crystal's structure and ground state.", "The gap in r²SCAN is typically 20 to 30% too narrow, by our tests."], "caution": "Some of these results are doubtful; see the notes after them.", "structure": {"cell": {"a": 3.902, "c": 15.117}, "sites": [["Rb", "1a", 0, 0, 0], ["Ca", "2g", 0, 0, 0.3501], ["Ta", "1d", 0.5, 0.5, 0.5], ["Ta", "2h", 0.5, 0.5, 0.219], ["O", "2e", 0, 0.5, 0.5], ["O", "2h", 0.5, 0.5, 0.1014], ["O", "2h", 0.5, 0.5, 0.371], ["O", "4i", 0, 0.5, 0.2472]], "relaxed_in": "r²SCAN", "starting_structure": "a measured one from the Crystallography Open Database"}, "values": {"gap_slope_with_pressure_meV_per_GPa": 1.0, "gap_slope_with_log_volume_eV": -0.1, "least_direct_gap_slope_with_log_volume_eV": null, "hydrostatic_bulk_modulus_GPa": 94.6}, "ground_state": {"method": "r²SCAN", "program": "dft", "energy_above_hull_meV_per_atom": 38, "band_gap_eV": 2.73, "band_gap_with_spin_orbit_eV": 2.71, "magnetic_order": "none"}, "notes_on_the_results": {"notes": ["With 2% less and more volume (steps of 0.02 in ln V), and the shape and atoms relaxed, the pressure changes by +2.04 and −1.75 GPa, which is a bulk modulus of 94.6 GPa. Each 1% of volume changes a by 0.18% and c by 0.63%.", "The r²SCAN gap changes by 0 meV when squeezed and by −4 meV when stretched, so dE/d ln V is −0.10 eV and dE/dP is 1.0 meV per GPa. The two sides differ, so that slope is rough.", "The least direct gap changes by −71 meV when squeezed and by +50 meV when stretched. Those make no single slope. The squeezed side alone gives a dE/d ln V of 3.53 eV and the stretched side 2.51, and neither counts as a result.", "A slope of under 1 eV in the volume is within the method's error, so even its sign is unsure."]}, "run_times": {"this_property": ["r²SCAN relaxation in a fixed cell, 5 runs (16 atoms, 196 k-points): from 12 s (4 steps) to 19 s (7 steps) on 16 vCPUs (AMD EPYC), summing to 82 s.", "r²SCAN single point with band energies, 3 runs (16 atoms, 36 k-points): from 16 s to 18 s (both of those: bands at 39 k-points) on 4 vCPUs (AMD EPYC), summing to 50 s.", "Together these used 25 vCPU-minutes."]}}